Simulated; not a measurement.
{"formula": "K3SmGa3B12S12I", "space_group": "P6_322", "property": "relaxed structure and ground state", "method": {"name": "PBE", "program": "VASP 6.6.1", "in_general": "The crystal is relaxed with density functional theory in VASP, a plane-wave PAW code, using PBE, a GGA functional, with spin. DFT starts from a learned potential's guess (PET-MAD or PET-OMat) where that lies near the starting structure, and from the starting structure too where the guess goes far. A few collinear magnetic orders are tried wherever a moment survives, and the relaxation keeps the starting symmetry unless such an order lowers it. All this is at 0 K, for perfectly ordered crystals, without zero-point energy, spin–orbit coupling, a Hubbard U or long-range dispersion forces. VASP gives the energies, forces and stresses, and our own optimiser moves the atoms and the cell, with the stress corrected for the finite cutoff.", "caveats": ["Sm's empty 4f level may really lie below the conduction band, and narrow the gap.", "Holding 4f in the core can leave false steps in formation energy against La and Lu, which keep it in the valence. We haven't measured them in PBE. A frozen 4f shell overstates the lanthanides' contraction. In our r²SCAN tests against measured cells, insulators' volumes were typically 2% too large with Pr or Nd and 1 to 2% too small with Dy to Tm, against 0.5% too large with Y, La or Lu.", "Spin–orbit coupling, which is left out, may narrow this gap. In our tests on 207 iodides, pooled over methods from PBE and r²SCAN to hybrids and G₀W₀, it took 0.2 eV off the gap in the median, and up to 0.5.", "Our PAW files hold the 4f electrons of Sm in the core, as those of a trivalent ion, so its 4f moments and levels are left out unless a method treats that shell by name."]}, "notes": ["Sm is calculated as trivalent, with its 4f electrons held in the core, so their moment and levels are left out.", "Holding 4f in the core can leave false steps in formation energy against La and Lu, which keep it in the valence. We haven't measured them in PBE. A frozen 4f shell overstates the lanthanides' contraction. In our r²SCAN tests against measured cells, insulators' volumes were typically 2% too large with Pr or Nd and 1 to 2% too small with Dy to Tm, against 0.5% too large with Y, La or Lu. Sm's empty 4f level may really lie below the conduction band, and narrow the gap."], "values": {"volume_Å3_per_atom": 21.58, "density_g_per_cm3": 2.69, "formation_energy_eV_per_atom": -0.819, "band_gap_eV": 2.48, "least_direct_gap_eV": 2.48, "magnetic_order_without_4f_moments": "none"}, "structure": {"cell": {"a": 13.053, "c": 9.358}, "sites": [["K", "6g", 0.7809, 0, 0], ["Sm", "2c", "1/3", "2/3", 0.25], ["Ga", "6g", 0.4597, 0, 0], ["B", "12i", 0.2054, 0.5373, 0.7843], ["B", "12i", 0.2531, 0.5894, 0.6066], ["S", "12i", 0.0688, 0.3948, 0.8206], ["S", "12i", 0.16, 0.5082, 0.4473], ["I", "2b", 0, 0, 0.25]], "relaxed_in": "PBE", "starting_structure": "a measured one from the Crystallography Open Database", "before_relaxation": {"space_group": "P6_322", "cell": {"a": 12.921, "c": 9.318}, "sites": [["K", "6g", 0.7851, 0, 0], ["Sm", "2c", "1/3", "2/3", 0.25], ["Ga", "6g", 0.4618, 0, 0], ["B", "12i", 0.2034, 0.5358, 0.7832], ["B", "12i", 0.2504, 0.5879, 0.6062], ["S", "12i", 0.0645, 0.393, 0.8205], ["S", "12i", 0.1592, 0.5067, 0.4459], ["I", "2b", 0, 0, 0.25]]}}, "measured": ["Measured at an unlisted temperature: a = 12.921 Å and c = 9.318 Å (Guo et al., Chemical Communications, 2009; COD 7104623). The relaxed volume is 2.5% larger. In the measured cell, the relaxed fractional coordinates put every atom within 0.06 Å of its measured place."], "notes_on_the_results": {"notes": ["Relaxed K₃SmGa₃B₁₂S₁₂I: space group P6_322, 64 atoms in the primitive cell, 21.58 Å³ per atom, 2.69 g/cm³", "Neighbours: K has 4 S (2 at 3.31 and 2 at 3.61 Å) and 2 I at 3.69 Å [2 more S at 4.05 Å]. Sm has 6 S at 2.85 Å [SmS₆ octahedron, angles 83 to 102°]. Ga has 4 S (2 at 2.26 and 2 at 2.38 Å) [GaS₄ tetrahedron, angles 104 to 117°]. B1 and B2 have 5 B at 1.77 to 1.82 Å and 1 S at 1.85 to 1.88 Å. S1 has 1 B at 1.85 Å, 1 Ga at 2.26 Å (B–S–Ga 97°) and 1 K at 3.61 Å. S2 has 1 B at 1.88 Å, 1 Ga at 2.38 Å (B–S–Ga 97°), 1 Sm at 2.85 Å and 1 K at 3.31 Å. I has 6 K at 3.69 Å.", "Formation energy: −0.819 eV per atom, from bcc K (space group Im-3m), rhombohedral Sm (space group R-3m), α-Ga (space group Cmce), α-rhombohedral B (space group R-3m), orthorhombic S₈ (space group Fddd) and solid I₂ (space group Cmce).", "Magnetism: no moments survive from a start with parallel spins. Sm's 4f moment is left out, since its 4f electrons are held in the core.", "Band gap (PBE): 2.48 eV, direct, at Γ. Spin–orbit coupling, which is left out, may narrow this gap. In our tests on 207 iodides, pooled over methods from PBE and r²SCAN to hybrids and G₀W₀, it took 0.2 eV off the gap in the median, and up to 0.5."]}, "run_times": {"this_calculation": ["The learned potential PET-OMat, first guess at the structure, which DFT may not use (64 atoms): 14 s on 4 vCPUs (Intel Xeon).", "VASP, PBE single point, 2 runs (64 atoms): 6.7 min (2×2×2 k-mesh, spin-polarised, light settings) and 11 min (36 k-points) on 32 vCPUs (AMD EPYC).", "The learned potential PET-OMat, finite-difference Hessian to precondition DFT's relaxation (64 atoms): 12 s on 4 vCPUs (AMD EPYC).", "VASP, PBE relaxation (64 atoms, 2×2×2 k-mesh, 4 steps): 17 min on 32 vCPUs (AMD EPYC).", "VASP, PBE single point with band energies (64 atoms, 12 k-points, bands at 31 k-points): 20 min on 32 vCPUs (AMD EPYC).", "Together these used 29 vCPU-hours."]}}